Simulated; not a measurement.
{"formula": "Ca2Ga2O5", "space_group": "Ima2", "property": "core-level binding energy in X-ray photoemission", "of": {"line": "O 1s"}, "method": {"name": "HSE06 without the valence electrons' spin–orbit coupling, with a core electron taken out of one atom in a supercell of 108 atoms, and the valence electrons relaxed (ΔSCF)", "program": "dft", "known_error": "In our tests without moments, this calculation in HSE06 missed 25 measured lines of B to Ti by 0.45 eV on average, mostly on the low side."}, "notes": ["The hole leaves the supercell charged. The DFT code adds 0.52 eV for its periodic images, with the electrons' permittivity of 3.6 to 3.7 that it gives in r²SCAN.", "Counted from the valence band's top, an energy tells as much of that top as of the atom's charge, and a spectrum that is counted from the Fermi level would lie higher.", "The sites of O are numbered as the structure lists them, and a value without a site is the mean over its atoms.", "The energies are the calculation's own, with no measured line to set their scale. In the supercell, the DFT code's search for a lower state of the electrons was off. Satellites, vibrations and surfaces are left out.", "The remaining notes are on the crystal's structure and ground state.", "The gap in r²SCAN is typically 20 to 30% too narrow, by our tests."], "structure": {"cell": {"a": 14.581, "b": 5.57, "c": 5.351}, "sites": [["Ca", "8c", 0.1071, 0.0276, 0], ["Ga", "4a", 0, 0, 0.4884], ["Ga", "4b", 0.25, 0.5706, 0.0354], ["O", "4b", 0.25, 0.6238, 0.3855], ["O", "8c", 0.0142, 0.7458, 0.2401], ["O", "8c", 0.1411, 0.0702, 0.4581]], "relaxed_in": "r²SCAN", "starting_structure": "a calculated one from the Materials Project"}, "values": {"binding_energy_from_the_valence_band_top_eV": 527.18, "binding_energy_from_the_valence_band_top_by_site_eV": {"O1": 527.91, "O2": 526.85, "O3": 527.15}, "counted_from": "the valence band's top"}, "ground_state": {"method": "r²SCAN", "program": "dft", "energy_above_hull_meV_per_atom": 9, "magnetic_order": "none"}, "notes_on_the_results": {"notes": ["The same calculation in plain r²SCAN gives a mean of 528.61 eV. Part of that difference is the core's own, and alike in all of the element's crystals."]}, "run_times": {"this_property": ["HSE06 single point (18 atoms, 24 k-points): 53 s on 16 vCPUs (AMD EPYC).", "r²SCAN DFPT permittivity and Born charges with their ground state (18 atoms, 48 k-points, 576-point k-mesh for the field's response in a reduced basis): 2.9 min on 16 vCPUs (AMD EPYC).", "pydefect, image-charge correction: 2 s on 4 vCPUs (Intel Xeon).", "HSE06 ΔSCF core-level binding energy from a ground state and a spin-polarised core-hole run, 3 runs (108 atoms, 4 k-points): 43 to 46 min each on 32 vCPUs (AMD EPYC), summing to 2.2 h.", "r²SCAN single point (18 atoms, 24 k-points): 5 s on 4 vCPUs (AMD EPYC).", "r²SCAN ΔSCF core-level binding energy from a ground state and a spin-polarised core-hole run, 3 runs (108 atoms, 4 k-points): 95 s to 2.0 min each on 16 vCPUs (AMD EPYC), summing to 5.5 min.", "Together these used 74 vCPU-hours."]}}